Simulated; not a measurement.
{"formula": "Mg2FeTa2O8", "space_group": "C2/c", "property": "dielectric response", "method": {"name": "r²SCAN+U (U = 2.5 eV on Fe) finite displacements for the vibrations and the Born charges, by forces and Berry phases, and HSE06 perturbation theory for the electronic permittivity, at 0 K, in its magnetic order", "program": "dft", "known_error": "In our tests of this method on magnetic insulators in which HSE06 gave a value, most of them with a U, the electronic permittivity was typically 5% from the measured one (12 crystals, whose mean errors reached 10%), and the static one typically 7% (15, many measured at room temperature, whose mean errors reached 21%)."}, "notes": ["Perturbation theory here doesn't take r²SCAN with spin, so the electronic permittivity is HSE06's, on the same structure.", "The indices and the reflectance, at normal incidence, hold well below the gap and above the vibrations, and the polarisability is by Clausius and Mossotti's relation. A single permittivity is a mean over directions, and the single index and the reflectance follow from the mean electronic permittivity. The principal indices are listed lowest first, and the birefringence is their spread.", "Tensors have x along a and y in the plane of a and b, and a Born tensor is that of the atom at its site's listed position, with a row for each direction of the field. An element's sites are numbered in the structure's order.", "The listed frequencies are harmonic, at Γ and transverse, with each degenerate set given once. Stability away from Γ wasn't calculated.", "The values leave out spin–orbit coupling.", "The remaining notes are on the crystal's structure and ground state.", "In our tests on oxides, the gap in r²SCAN with a U missed measured ones by 0.5 eV on average, and was about as often too wide as too narrow.", "r²SCAN+U can choose the wrong magnetic order, or give one to a crystal that really has none."], "caution": "The crystal's structure or ground state is in some doubt; see the notes after the results.", "values": {"static_permittivity": 13.9, "electronic_permittivity": 3.86, "ionic_permittivity": 10.1, "refractive_index": 1.97, "principal_refractive_indices": [1.935, 1.948, 2.011], "birefringence": 0.076, "reflectance_below_the_gap": 0.106, "electronic_polarisability_Å3_per_formula_unit": 17.1, "static_permittivity_tensor": [[14.2, 0, -1.6], [0, 11.4, 0], [-1.6, 0, 16.1]], "electronic_permittivity_tensor": [[3.79, 0, -0.11], [0, 3.8, 0], [-0.11, 0, 4.0]], "born_charges_e": [{"site": "Mg", "mean": 2.25, "tensor": [[2.6, -0.04, -0.01], [-0.17, 2.08, 0.15], [-0.07, -0.35, 2.08]]}, {"site": "Fe", "mean": 2.6, "tensor": [[2.69, 0, -0.31], [0, 2.46, 0], [-0.23, 0, 2.64]]}, {"site": "Ta", "mean": 5.47, "tensor": [[4.85, -0.07, -0.26], [-0.34, 5.3, -0.22], [-0.36, 0.14, 6.25]]}, {"site": "O1", "mean": -2.18, "tensor": [[-2.13, -1.04, 0.86], [-1.17, -2.44, 0.65], [0.86, 0.52, -1.97]]}, {"site": "O2", "mean": -2.35, "tensor": [[-1.6, -0.5, -0.45], [-0.38, -2.19, 0.88], [-0.5, 0.94, -3.26]]}, {"site": "O3", "mean": -2.28, "tensor": [[-2.47, 0.24, -0.48], [0.26, -1.83, -0.42], [-0.4, -0.5, -2.54]]}, {"site": "O4", "mean": -2.2, "tensor": [[-2.59, 0.82, 0.49], [0.96, -2.15, -0.45], [0.59, -0.31, -1.87]]}], "infrared_active_frequencies_cm-1": [95, 120, 156, 157, 173, 188, 193, 213, 233, 239, 247, 256, 282, 288, 314, 319, 337, 347, 369, 379, 393, 444, 446, 474, 491, 496, 528, 538, 544, 598, 611, 615, 679, 681, 803, 820], "permittivity_that_each_adds": [0.02, 0.36, 0.33, 0.29, 0.17, 0.12, 0.56, 0.1, 1.43, 0.25, 0.23, 1.14, 0.36, 0.09, 0.4, 0.0, 0.01, 0.76, 0.03, 0.32, 0.3, 0.13, 0.37, 0.74, 0.19, 0.03, 0.2, 0.14, 0.09, 0.21, 0.14, 0.09, 0.05, 0.34, 0.05, 0.02], "other_optical_frequencies_cm-1": [78, 83, 117, 128, 156, 158, 176, 196, 201, 207, 235, 255, 259, 279, 284, 291, 316, 341, 342, 353, 357, 381, 416, 419, 426, 462, 474, 506, 517, 531, 540, 541, 601, 606, 608, 704, 764, 818, 852], "highest_polar_longitudinal_frequency_cm-1": 862}, "structure": {"cell": {"a": 19.076, "b": 5.981, "c": 5.134, "beta": 89.41}, "sites": [["Mg", "8f", 0.2284, 0.1411, 0.2539], ["Fe", "4e", 0, 0.1509, 0.25], ["Ta", "8f", 0.1169, 0.3348, 0.7603], ["O", "8f", 0.0599, 0.1277, 0.9188], ["O", "8f", 0.0726, 0.3923, 0.427], ["O", "8f", 0.1874, 0.3967, 0.0471], ["O", "8f", 0.1914, 0.146, 0.6198]], "relaxed_in": "r²SCAN+U (U = 2.5 eV on Fe)", "starting_structure": "a calculated one from the Materials Project"}, "ground_state": {"method": "r²SCAN+U", "program": "dft", "energy_above_hull_meV_per_atom": 12, "magnetic_order": "ferromagnetic", "kind_of_order_is_decided_in_this_method": false}, "notes_on_the_results": {"notes": ["Of the 10.1 that the ions add to the mean permittivity, 1.43 comes from the vibration at 233 cm⁻¹ (kinetic energy 69% O, 15% Fe and 11% Mg) and 1.14 from that at 256 cm⁻¹ (70% O and 11% Fe). The lowest vibration that adds 0.1 or more is at 120 cm⁻¹ (43% Ta, 28% O, 17% Fe and 12% Mg), and adds 0.36. The polar vibrations' mean frequency, weighted by what each adds and taken over inverse squares, is 251 cm⁻¹.", "The lowest optical vibration's kinetic energy is 83% Ta and 14% O, and the highest one's 94% O.", "The structure's symmetry forbids piezoelectricity.", "For comparison, the crystal was relaxed again and calculated wholly in PBEsol, with a U of 3.5 eV on Fe. Its volume there is 0.4% smaller. Its gap on the k-mesh is then 2.53 eV. That gives a mean electronic permittivity of 4.41 and a static one of 15.1, with the lowest vibration at 75 cm⁻¹. That relaxation, and any run in PBEsol with phonons or Berry phases, count in this record's times, but not in its values.", "The remaining notes are on the crystal's structure and ground state.", "The lowest calculated mixture of competing phases rests on the fitted energy of Fe, with which that metal's compounds are usually off by 0.1 eV for each of its atoms, and seldom by over 0.3. Alloys and other metal-rich compounds of Fe are left out in r²SCAN+U, and one of them might lower the mixture.", "The magnetic order is undecided, since the lowest states are too close to rank with confidence.", "The gap depends on the order: in r²SCAN+U and on the same k-points, another state, with opposed spins and no net moment, has a gap that is 0.09 eV wider."]}, "run_times": {"this_property": ["r²SCAN+U finite-difference Γ-point phonons with their ground state (26 atoms, 48 k-points, spin-polarised): 14 min on 16 vCPUs (AMD EPYC).", "r²SCAN+U single point with Berry-phase polarisation, 40 runs (26 atoms, 150 k-points, spin-polarised): 31 s to 1.9 min each on 16 vCPUs (AMD EPYC), summing to 55 min.", "HSE06 single point (26 atoms, 18 k-points, spin-polarised): 4.5 min on 16 vCPUs (AMD EPYC).", "HSE06 DFPT permittivity and Born charges with their ground state (26 atoms, 18 k-points, further k-points of its own for the field's response, spin-polarised): 5.6 min on 32 vCPUs (AMD EPYC).", "PBEsol+U single point, 3 runs (26 atoms, spin-polarised): from 15 s (36 k-points) to 30 s (128 k-points) on 4 vCPUs, summing to 60 s.", "PBEsol+U search for the lowest filling of the orbitals (26 atoms, 9 k-points, spin-polarised, light settings): 95 s on 4 vCPUs (AMD EPYC).", "PBEsol+U relaxation (26 atoms, 36 k-points, spin-polarised, 6 steps): 35 s on 4 vCPUs (Intel Xeon 6975P-C).", "PBEsol+U single point with band energies (26 atoms, 128 k-points, bands at 76 k-points, spin-polarised): 4 s on one H100 GPU.", "PBEsol+U single point with band energies, 2 runs (26 atoms, 128 k-points, spin-polarised): 53 s (bands at 32 k-points) and 1.9 min (bands at 30 k-points) on 4 vCPUs (Intel Xeon).", "PBEsol+U DFPT Γ-point phonons, permittivity and Born charges with their ground state (26 atoms, 48 k-points, 96-point k-mesh for the field's response in a reduced basis, spin-polarised): 57 min on 16 vCPUs (AMD EPYC).", "Together these used 38 vCPU-hours and 4 s of an H100."]}}